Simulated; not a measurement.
{"formula": "EuZnGe", "space_group": "P6_3/mmc", "property": "magnetic ordering temperature, exchange couplings and magnons", "method": {"name": "r²SCAN+U (U = 5.4 eV on Eu) linear response, with a classical Monte Carlo", "program": "The DFT code and UppASD 6.0.2"}, "notes": ["These values belong to the calculated collinear order, which may well not be the real one, and another order would have others.", "The spins are turned slightly, with all the electrons free to relax, and the energy is mapped on E = −Σ J e·e over pairs of unit vectors, so a positive J favours parallel spins.", "The model leaves out anisotropy, which can hold a collinear order against a small gain.", "The Curie–Weiss temperature is much rougher than an ordering temperature, and can have the wrong sign where couplings compete.", "A coupling's neighbours are the number of such pairs that an atom of its first site has, on average.", "The remaining notes are on the crystal's structure and ground state.", "r²SCAN puts Eu's filled 4f levels too high, which narrows the gap of a compound of divalent Eu or closes it, and its volume can be 5% too small.", "r²SCAN can choose the wrong magnetic order in a metal."], "caution": "Some of these results are doubtful; see the notes after them.", "structure": {"cell": {"a": 4.279, "c": 8.6}, "sites": [["Eu", "2a", 0, 0, 0], ["Zn", "2c", "1/3", "2/3", 0.25], ["Ge", "2d", "1/3", "2/3", 0.75]], "relaxed_in": "r²SCAN", "starting_structure": "a calculated one from the Materials Project"}, "values": {"curie_temperature_K": null, "mean_field_temperature_K": null, "curie_weiss_temperature_K": -8.8, "model_keeps_the_order": false, "magnon_bandwidth_meV": null, "mean_spins_with_what_they_induce_μB": {"Eu": 7.04}, "chief_couplings": [{"pair": "Eu–Eu", "distance_Å": 4.28, "neighbours": 6, "J_meV": 0.11}, {"pair": "Eu–Eu", "distance_Å": 4.3, "neighbours": 2, "J_meV": 0.56}, {"pair": "Eu–Eu", "distance_Å": 6.07, "neighbours": 12, "J_meV": -0.39}, {"pair": "Eu–Eu", "distance_Å": 7.41, "neighbours": 6, "J_meV": -0.16}, {"pair": "Eu–Eu", "distance_Å": 8.56, "neighbours": 12, "J_meV": 0.22}, {"pair": "Eu–Eu", "distance_Å": 8.56, "neighbours": 6, "J_meV": 0.01}, {"pair": "Eu–Eu", "distance_Å": 11.35, "neighbours": 6, "J_meV": -0.16}, {"pair": "Eu–Eu", "distance_Å": 11.35, "neighbours": 6, "J_meV": 0.03}]}, "measured": ["The measured magnetic order is antiferromagnetic, mainly helical, k = (0, 0, 0.4), at 5 K, by resonant x-ray scattering, on a single crystal (Kurumaji et al., arXiv:2208.02385, 2022).", "The measured Néel temperature is 7.6 K, by heat capacity, on a single crystal (Kurumaji et al., arXiv:2208.02385, 2022).", "The measured Weiss temperature is 16.2 K, along c, from the inverse magnetic susceptibility, on a single crystal (Kurumaji et al., arXiv:2208.02385, 2022).", "The measured Weiss temperature is 15.7 K, in the basal plane, from the inverse magnetic susceptibility, on a single crystal (Kurumaji et al., arXiv:2208.02385, 2022).", "A real order can be non-collinear, or repeat over a longer distance than any of the few arrangements that are calculated.", "A measured Weiss temperature is the intercept of a fit, and depends on the range that is fitted and on the crystal field as well as on the exchange."], "ground_state": {"method": "r²SCAN", "program": "dft", "energy_above_hull_meV_per_atom": 0, "magnetic_order": "ferromagnetic"}, "notes_on_the_results": {"notes": ["Europium's couplings are weak, so they can be sensitive to the PAW data, to the U, and to the orbitals on which that acts, which here are orthogonalised pseudo-atomic ones.", "In this calculation it is a metal.", "All of one atom's couplings add up to: Eu −2.28 meV. The model fades them out between 12 and 24 Å, and each sum is of the faded ones, though the chief couplings are given whole.", "Cooled in UppASD, the model ends in a spiral with a period of about 6.4 Å, 3.3 meV per spin below this order. In that state the Eu–Eu pairs at 6.07 Å that are parallel in this order have a mean cosine of −0.50, and the Eu–Eu pairs at 8.56 Å that are parallel in this order have a mean cosine of +0.50.", "In a classical Monte Carlo (UppASD) the cooled state orders at 12 K, against 16 K in mean field. Since that state isn't the collinear order that was calculated, neither of its temperatures is given as a value. Couplings from small turns may not hold so far from the calculated order, so they suggest only that turning some spins would lower it.", "The response is on a k-mesh of 864 points, with a smearing of 0.1 eV.", "A metal's distant couplings converge slowly. In our test on 142 metals of up to 16 atoms, by the force theorem, a k-mesh 1.5 times as fine, with the couplings faded out by 36 Å, changed the mean-field temperature by a median 1%. It changed those stiffnesses and magnon speeds that we would give as values by a median 3%, and one in ten by over 14%, and it reversed the order's stability against small turns in 9 of the metals."]}, "run_times": {"this_property": ["r²SCAN+U single point (6 atoms, 196 k-points, spin-polarised, light settings): 12 s on 4 vCPUs (AMD EPYC).", "r²SCAN+U single point with exchange couplings (6 atoms, 864 k-points, spin-polarised): 4.4 min on 16 vCPUs (Intel Xeon).", "UppASD, classical Heisenberg Monte Carlo temperature scan with the model's ground state (2 spins and 850 couplings per cell, supercells of some thousands of spins): 7.5 min on 2 vCPUs (Intel Xeon).", "Together these used 86 vCPU-minutes."]}}